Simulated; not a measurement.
{"formula": "La2YSn7", "space_group": "Cmmm", "property": "Mössbauer parameters", "of": {"nucleus": "119Sn"}, "method": {"name": "r²SCAN", "program": "dft", "known_error": "In our tests its isomer shifts missed 27 measured ones by 0.12 mm/s on average, and its splittings were typically a quarter off, and too large for tin(II)."}, "notes": ["The parameters are for atoms at rest. Velocities are for the γ ray of 23.87 keV. The splitting has the sign of eQVzz, for the excited level's tabulated quadrupole moment Q of −132 mb (Stone, IAEA, INDC(NDS)-0833, 2021). A site's number counts its element's sites in the structure's order.", "The isomer shift is against CaSnO₃ or SnO₂, from the density at the nucleus by a straight line that is fitted to the measured shifts of 27 sites. How well it ranks similar crystals hasn't been tested.", "Spin–orbit coupling is left out, which can move the gradients at and beside Sn. In our tests it moved some heavy elements' by next to nothing, and Bi's in Bi₂Se₃ by over half."], "values": {"sites": {"Sn1": {"isomer_shift_mm_per_s": 2.54, "quadrupole_splitting_mm_per_s": -1.98, "Vzz_1e21_V_per_m2": 23.9, "asymmetry": 0.06, "Vzz_axis": "along b"}, "Sn2": {"isomer_shift_mm_per_s": 2.28, "quadrupole_splitting_mm_per_s": 1.04, "Vzz_1e21_V_per_m2": -12.5, "asymmetry": 0.06, "Vzz_axis": "along b"}, "Sn3": {"isomer_shift_mm_per_s": 2.31, "quadrupole_splitting_mm_per_s": 1.05, "Vzz_1e21_V_per_m2": -12.7, "asymmetry": 0.16, "Vzz_axis": "along b"}, "Sn4": {"isomer_shift_mm_per_s": 2.12, "quadrupole_splitting_mm_per_s": 1.36, "Vzz_1e21_V_per_m2": -15.9, "asymmetry": 0.44, "Vzz_axis": "along c"}}, "mean_isomer_shift_mm_per_s": 2.28}, "structure": {"cell": {"a": 4.443, "b": 28.253, "c": 4.503}, "sites": [["La", "4i", 0, 0.1824, 0], ["Y", "2c", 0.5, 0, 0.5], ["Sn", "2a", 0, 0, 0], ["Sn", "4i", 0, 0.4105, 0], ["Sn", "4j", 0, 0.0905, 0.5], ["Sn", "4j", 0, 0.2831, 0.5]], "relaxed_in": "r²SCAN", "starting_structure": "a calculated one from the Open Quantum Materials Database"}, "ground_state": {"method": "r²SCAN", "program": "dft", "energy_above_hull_meV_per_atom": 12, "magnetic_order": "none"}, "notes_on_the_results": {"notes": ["By Löwdin's projections, Sn1's valence shell holds 1.52 s and 2.46 p electrons, of which the p orbital along the axis of Vzz holds 0.63 electrons, and the two across it 0.92 each on average; Sn3's valence shell holds 1.49 s and 2.59 p electrons, of which the p orbital along the axis of Vzz holds 0.98 electrons, and the two across it 0.80 each on average; Sn4's valence shell holds 1.40 s and 2.79 p electrons, of which the p orbital along the axis of Vzz holds 1.08 electrons, and the two across it 0.86 each on average. These counts move charge from anions to cations, so they compare only between sites with like neighbours, and to about 0.03 electron. In our tests such counts followed large changes of a gradient, but not always those of about 10%. In a few test crystals an s electron was worth about +3.6 mm/s of shift, and a p electron −0.4."]}, "run_times": {"this_property": ["r²SCAN single point with electric field gradients, 2 runs (10 atoms): 16 s (630 k-points) and 29 s (1,440 k-points) on 16 vCPUs (AMD EPYC).", "r²SCAN single point (10 atoms, 432 k-points): 14 s on 16 vCPUs (AMD EPYC).", "Together these used 16 vCPU-minutes."]}}